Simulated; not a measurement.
{"formula": "Mo3Se4", "space_group": "R-3", "property": "relaxed structure and formation energy", "method": {"name": "r²SCAN", "program": "dft", "known_error": "On compounds other than oxides and halides in our tests, it missed measured formation enthalpies by 0.06 eV per atom and volumes by 1.6% on average. Its competing phases and elements may have used any of our builds. Put on one zero, their energies agreed within 0.13 meV per atom in nine of ten, but about one magnetic run in fifty ended in another state."}, "notes": ["A learned potential took the relaxation's first steps, and DFT finished it. No distortion of lower symmetry was looked for, except any that an order of spins or orbitals brings, so the crystal may be unstable against one.", "The hull is built from a list of measured and predicted phases of these elements, in the same method. Most of those were relaxed by a learned potential and then loosely by DFT, which in a few left the potential's cell as it was.", "In our tests the cohesive energies of 22 transition metals missed by 0.4 eV per atom on average, and a compound carries its elements' errors in proportion.", "A label such as Se1 counts that element's sites, in the structure's order.", "The formation energy is relative to bcc Mo and trigonal Se.", "Our list of phases has no other structure of this formula, so none was compared."], "caution": "Some of these results are doubtful; see the notes after them.", "values": {"formation_energy_eV_per_atom": -0.603, "energy_above_hull_meV_per_atom": 38, "cohesive_energy_eV_per_atom": 4.46, "band_gap_eV": 0.0, "states_at_fermi_level_per_eV_per_atom": 0.51, "unenhanced_sommerfeld_coefficient_mJ_per_K2_per_mol_of_atoms": 1.2, "density_g_per_cm3": 6.46, "volume_Å3_per_atom": 22.19, "magnetic_order": "none", "dimensions_of_bonding": 3, "is_polar": false, "nearest_neighbours_Å": {"Mo–Se": 2.54}, "neighbours": {"Mo": "5 Se at 2.54 to 2.68 Å and 4 Mo (2 at 2.65 and 2 at 2.75 Å)", "Se1": "3 Mo at 2.54 Å", "Se2": "4 Mo (1 at 2.55, 2 at 2.60 and 1 at 2.68 Å)"}, "lowest_mixture_of_other_formulas": [{"formula": "MoSe2", "space_group": "R3m", "share_of_atoms": 0.857, "formation_energy_eV_per_atom": -0.749, "structure_is_from": "the Materials Project"}, {"formula": "Mo", "share_of_atoms": 0.143}], "energy_above_that_mixture_meV_per_atom": 38}, "measured": ["Measured at an unlisted temperature: a = 9.545 Å and c = 11.210 Å (Bars et al., Journal of Solid State Chemistry 6, 48, 1973; COD 1539630). The relaxed volume is 5.3% larger. In the measured cell, the relaxed fractional coordinates put every atom within 0.09 Å of its measured place. One Mo atom's 4 nearest Mo in the measured crystal lie at a mean of 2.76 Å, and in the relaxed one the same atoms lie at a mean of 2.70 Å. Either the calculation or the measurement may be at fault, since published coordinates are often much less sure than the cell.", "Measured: Sommerfeld coefficient 3.14 mJ/(K²·mol of atoms) (Chevrel phase, derived from jump at Tc with strong-coupling correction, heat capacity jump).", "Measured: Sommerfeld coefficient 5.36 mJ/(K²·mol of atoms) (Chevrel, heat capacity).", "Measured: band gap 0 eV (Chevrel phase, a metal, no gap).", "Measured: density 6.8 g/cm³ (X-ray density from lattice parameters).", "Measured: density 6.81 g/cm³ (rhombohedral Chevrel phase).", "Measured: volume 21.06 Å³/atom (diffraction)."], "structure": {"cell": {"a": 9.731, "c": 11.362}, "sites": [["Mo", "18f", 0.0148, 0.164, 0.3993], ["Se", "6c", 0, 0, 0.2208], ["Se", "18f", 0.0118, 0.3751, 0.25]], "relaxed_in": "r²SCAN", "before_relaxation": {"source": "a measured one from the Crystallography Open Database", "space_group": "R-3", "cell": {"a": 9.545, "c": 11.21}, "sites": [["Mo", "18f", 0.0189, 0.171, 0.394], ["Se", "6c", 0, 0, 0.2137], ["Se", "18f", 0.0057, 0.377, 0.2496]]}}, "notes_on_the_results": {"notes": ["The states at the Fermi level are averaged over about 0.1 eV. Its bands overlap so little that this average may be what gives it most of them, so they and the Sommerfeld coefficient are only rough.", "Its volume ends 5% larger than in the measured structure from which it began, which is beyond the usual error.", "Through its 5 Se, Mo shares edges with 5 Mo, and corners with 4 Mo (Mo–Se–Mo 126 to 135°).", "The relaxed crystal is itself among the listed phases, one from the Materials Project, and the Materials Project or the COD lists a sample in its space group.", "No lower state came from starting with parallel or opposed spins. The first, coarse run had moments, which died in the relaxation.", "Any gap is under 0.05 eV, as the valence and conduction bands touch or nearly do."]}, "run_times": {"relaxation_and_ground_state": ["r²SCAN single point, 3 runs (14 atoms): from 12 s (108 k-points, light settings) to 14 s (32 k-points, spin-polarised) on 4 vCPUs (AMD EPYC), summing to 39 s.", "r²SCAN single point, 9 runs: from 7 s to 41 s (both of those: 14 atoms, 108 k-points, spin-polarised, light settings) on 16 vCPUs (AMD EPYC), summing to 2.2 min.", "r²SCAN relaxation, 2 runs (14 atoms, 128 k-points, spin-polarised, 6 steps): 22 to 25 s each on 16 vCPUs (AMD EPYC).", "r²SCAN single point with band energies (14 atoms, 160 k-points, bands at 136 k-points): 18 s on 16 vCPUs (AMD EPYC).", "Together these used 55 vCPU-minutes."]}}